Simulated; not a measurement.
{"formula": "MnB2", "space_group": "P6_3/mmc", "property": "relaxed structure and formation energy", "method": {"name": "r²SCAN", "program": "dft", "known_error": "On magnetic metals in our tests, it missed measured formation enthalpies by 0.08 eV per atom and volumes by 2% on average. Its competing phases and elements may have used any of our builds. Put on one zero, their energies agreed within 0.13 meV per atom in nine of ten, but about one magnetic run in fifty ended in another state."}, "notes": ["A learned potential took the relaxation's first steps, and DFT finished it. No distortion of lower symmetry was looked for, except any that an order of spins or orbitals brings, so the crystal may be unstable against one.", "The hull is built from a list of measured and predicted phases of these elements, in the same method. Most of those were relaxed by a learned potential and then loosely by DFT, which in a few left the potential's cell as it was.", "In our tests the cohesive energies of 22 transition metals missed by 0.4 eV per atom on average, and a compound carries its elements' errors in proportion.", "The states at the Fermi level are averaged over about 0.1 eV.", "The formation energy is relative to antiferromagnetic δ-Mn (lower in r²SCAN than its usual form) and α-rhombohedral B."], "caution": "Some of these results are doubtful; see the notes after them.", "values": {"formation_energy_eV_per_atom": -0.232, "energy_above_hull_meV_per_atom": 107, "cohesive_energy_eV_per_atom": 5.44, "band_gap_eV": 0.0, "states_at_fermi_level_per_eV_per_atom": 0.23, "unenhanced_sommerfeld_coefficient_mJ_per_K2_per_mol_of_atoms": 0.55, "density_g_per_cm3": 5.53, "volume_Å3_per_atom": 7.67, "magnetic_order": "antiferromagnetic", "kind_of_order_is_decided_in_this_method": true, "net_moment_μB_per_formula_unit": 0.0, "dimensions_of_bonding": 3, "is_polar": false, "nearest_neighbours_Å": {"B–B": 1.75, "Mn–B": 2.09}, "neighbours": {"Mn": "8 B (2 at 2.09 and 6 at 2.11 Å) and 6 Mn at 2.77 Å", "B": "3 B at 1.75 Å and 4 Mn (1 at 2.09 and 3 at 2.11 Å)"}, "lowest_mixture_of_other_formulas": [{"formula": "MnB4", "space_group": "Pnnm", "share_of_atoms": 0.556, "formation_energy_eV_per_atom": -0.236, "structure_is_from": "the Materials Project"}, {"formula": "MnB", "space_group": "Pnma", "share_of_atoms": 0.444, "formation_energy_eV_per_atom": -0.468, "structure_is_from": "the Materials Project"}], "energy_above_that_mixture_meV_per_atom": 107}, "measured": ["Measured on MnB2 (P6/mmm): Sommerfeld coefficient 0.933 mJ/(K²·mol of atoms).", "Measured on MnB2 (P6/mmm): Sommerfeld coefficient 1.48 mJ/(K²·mol of atoms).", "Measured on MnB2 (P6/mmm): band gap 0 eV (a metal, no gap).", "Measured on MnB2 (P6/mmm): density 5.3 g/cm³.", "Measured on MnB2 (hexagonal, P6/mmm): density 5.3 g/cm³ (298 K).", "Measured on MnB2 (P6/mmm): formation enthalpy -94.14 kJ/mol (298 K).", "Measured on MnB2 (hexagonal, P6/mmm): formation enthalpy -94.1 kJ/mol (298.15 K).", "Measured on MnB2 (P6/mmm): saturation moment per atom 0.19 μB (per Mn atom, corrected for Mn3B4 impurity).", "Measured on MnB2 (AlB2 type, P6/mmm): saturation moment per atom 0.0833 μB (bulk magnetic measurements).", "Measured on MnB2 (AlB2 type, P6/mmm): saturation moment per atom 0.0633 μB.", "Measured on MnB2 (P6/mmm): volume 7.93 Å³/atom (diffraction).", "Measured on MnB2 (P6/mmm): volume 7.92 Å³/atom (diffraction)."], "structure": {"cell": {"a": 2.771, "c": 6.917}, "sites": [["Mn", "2c", "1/3", "2/3", 0.25], ["B", "4f", "1/3", "2/3", 0.5518]], "relaxed_in": "r²SCAN", "before_relaxation": {"source": "a calculated one from the Alexandria database", "space_group": "P6_3/mmc", "cell": {"a": 2.776, "c": 6.95}, "sites": [["Mn", "2c", "1/3", "2/3", 0.25], ["B", "4f", "1/3", "2/3", 0.5518]]}}, "notes_on_the_results": {"notes": ["Another structure of this formula, a measured one (COD 9015638) in space group P6/mmm, lies 104 meV per atom below the crystal. That structure has a formation energy of −0.336 eV per atom and 7.9 Å³ per atom, and is listed with 3 atoms in its primitive cell. On its own mesh of k-points, that structure's gap is zero in r²SCAN.", "The relaxed crystal is itself among the listed phases, one built by analogy with a form of TcB₂.", "DFT often gives a metal weak moments that the real one lacks, so this one's may not be real.", "In its magnetic order, a distortion strains the crystal by up to 0.6%, which is averaged out in the structure that is given.", "Its electrons could fill whole bands, but these overlap the next by at least 1.32 eV."]}, "run_times": {"relaxation_and_ground_state": ["The learned potential PET-OMat, first guess at the structure, which DFT may not use (6 atoms): 7 s on 4 vCPUs (AMD EPYC).", "r²SCAN single point, 11 runs: from 4 s (6 atoms, 256 k-points, spin-polarised) to 11 s (6 atoms, 1,176 k-points, spin-polarised, light settings) on 4 vCPUs (AMD EPYC), summing to 72 s.", "r²SCAN single point, 10 runs (spin-polarised): from 5 s (12 atoms, 588 k-points, light settings) to 14 s (24 atoms, 288 k-points, light settings) on 16 vCPUs, summing to 89 s.", "r²SCAN relaxation, 4 runs (6 atoms): from 8 s (1,176 k-points, 8 steps) to 14 s (845 k-points, spin-polarised, 9 steps) on 4 vCPUs (AMD EPYC), summing to 42 s.", "r²SCAN relaxation, 5 runs (12 atoms, spin-polarised): from 9 s (360 k-points, 8 steps) to 14 s (910 k-points, 5 steps) on 16 vCPUs (AMD EPYC), summing to 54 s.", "r²SCAN single point with band energies (12 atoms, 1,134 k-points, bands at 396 k-points, spin-polarised): 15 s on 16 vCPUs (AMD EPYC).", "Together these used 50 vCPU-minutes."]}}